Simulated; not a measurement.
{"material": "amorphous SiO₂/largely crystalline HfO₂ with an oxide layer of 75% P and 25% Nd", "family": "dipole layers between amorphous silica and largely crystalline hafnia", "design": {"dopant": "P", "codopant": "Nd", "share": 25}, "added_cations_1e14_per_cm2": {"Nd": 1.81, "P": 5.44}, "method": "Learned potentials made this structure. NEP89 quenched the two films, and PET-MAD relaxed them, and then, with every mass set to 25 u, melted the middle of the stack at 5000 K, held it at 3200 K for 4.5 ps, cooled it to 1400 K in 9 ps and then to 100 K, and relaxed it. r²SCAN in our DFT code at 500 eV (PAW, Γ point, dipole correction) then relaxed it for up to 12 steps, towards 0.12 eV/Å. Atoms tagged 0 stayed where the potentials put them, and those tagged 2 moved as one body. The undoped stacks' and crystalline oxides' values were calculated beforehand in our DFT code, with the same PAW files. A threshold shift is the vacuum step of a blank, which is the same stack with a layer of HfO₂, less this stack's. The learned potential is poor for open 4f shells, so it melted La in place of Nd, and only the DFT relaxation tells the two apart. There Nd is trivalent, with its 4f electrons held in the core, so their levels are left out of the gap. In trials with P alone, no chain of bonds joined the silica to the hafnia in 3 of 16 cells. The shift of such a cell is that of two separate faces with the oxide between them, and not of a bonded gate stack.", "check_against_measurements": "This method missed its check: for six elements, differences between mean shifts were 0.32 V off, where 0.25 was allowed and predicting no change gives 0.44. That supports a large change's direction, and not its size. The other quantities are unchecked. No measured shift was compared for Nd. No measured shift was compared for P.", "limits": "There is no silicon channel, gate metal or fixed charge, and the layer was put at the interface by hand. The potentials have no explicit long-range electrostatics. PET-MAD's energies favour large dipoles more than r²SCAN's do, so it probably exaggerates differences between layers. The slab's free faces can set its gap. The melt's height is fixed by an assumed volume for each oxide, which the added thickness mostly repeats.", "note": "This is one small glass. Its step scatters from glass to glass by 0.6 to 1.2 V, depending on the layer, so only the mean of many is a prediction. A state's shares are as our DFT code divides it among the atoms, and another division would give other shares.", "caution": "Some of these results are doubtful; see the notes after them.", "zero_of_the_shifts": "The blank only adds HfO₂ to HfO₂, which should shift nothing, yet its vacuum step lies 0.26 ± 0.05 V from that of the stack with no layer, for an unknown cause. So the zero of these shifts is unsure by about that much, and those from the blank were mostly more negative than the measured ones.", "threshold_shift_of_all_cells_V": {"mean": -0.706, "standard_error": 0.099, "cells": 126, "mean_from_the_stack_with_no_layer": -0.432}, "r2SCAN": {"vacuum_step_hafnia_less_silica_eV": 2.001, "slab_gap_eV": 1.835, "highest_filled_state_shares": {"Si": 0.0, "O": 0.94, "Hf": 0.06, "P": 0.0, "Nd": 0.0}, "lowest_empty_state_shares": {"Si": 0.34, "O": 0.65, "Hf": 0.0, "P": 0.0, "Nd": 0.0}, "threshold_shift_V": -3.267, "largest_force_left_eV_per_angstrom": 0.084, "dopants": {"Nd": {"effective_coordination_number": 6.24, "oxygen_bond_angstrom": 2.44, "share_of_its_oxygens_on_Si": 0.07, "share_of_its_oxygens_on_Hf": 0.71}, "P": {"effective_coordination_number": 3.91, "oxygen_bond_angstrom": 1.538, "share_of_its_oxygens_on_Si": 0.13, "share_of_its_oxygens_on_Hf": 0.65}}, "Si_O_Si_bridges": 45, "oxygens_on_one_Si": 5, "O_O_bonds": 0}, "structure_from_the_learned_potentials": {"cell_angstrom": [10.5, 10.5, 30.0], "elements": "Si O Si O O O O O O Si O O Si O O O Si O O O Si O O O Si O O O O O Si O Si Si Si Si Si Si O O O O O Si Si O O O Si O O Si O Si Si O O Si O Si O O O O Si O O O O O Si O O O O Hf O O O O Hf O O Hf O Hf Hf O O O O O Hf O Hf O Hf O Hf Hf Hf O Hf O Hf O Hf O Hf O O Hf O O Hf O Hf O O O O O O Hf Hf Hf Hf O O O O Hf O O O O O O O O O Hf O O O P O P O P O O P O O O O P O O O P O O Nd O O O O Nd", "tags": "11010110011110111000000011111010111100011100100100101001100110111001000112222112122212121111211211121212221122211211221112111221122222221111221211111111111111111111111111", "positions_angstrom": [[10.442, 4.483, 13.414], [8.115, 4.339, 15.386], [9.562, 9.841, 6.448], [0.684, 8.138, 11.832], [8.583, 8.67, 5.839], [0.485, 4.324, 11.878], [6.883, 2.139, 10.406], [3.155, 3.699, 8.003], [9.185, 4.072, 5.743], [3.726, 5.162, 11.379], [1.094, 10.495, 9.582], [9.712, 10.295, 11.329], [7.363, 8.5, 9.65], [2.905, 9.26, 7.735], [3.169, 8.908, 10.571], [7.83, 4.339, 10.669], [2.07, 9.259, 9.167], [1.441, 1.63, 7.438], [7.373, 2.01, 5.922], [2.531, 6.176, 7.453], [7.741, 3.559, 6.374], [5.068, 5.57, 7.732], [2.299, 7.861, 5.512], [6.284, 1.317, 8.194], [0.014, 0.951, 10.539], [1.395, 3.146, 9.722], [8.732, 8.004, 10.391], [5.293, 5.017, 11.694], [5.029, 0.184, 10.502], [8.574, 0.166, 7.464], [4.796, 9.174, 11.071], [7.752, 3.458, 8.029], [1.99, 7.605, 11.066], [8.05, 3.041, 9.659], [6.889, 4.738, 11.997], [6.346, 0.798, 9.732], [7.122, 0.737, 6.937], [2.515, 6.272, 5.835], [0.587, 4.054, 7.458], [4.571, 8.401, 15.223], [6.924, 3.638, 13.217], [3.549, 5.559, 9.829], [2.121, 0.061, 5.534], [1.067, 1.28, 5.869], [8.508, 6.865, 13.527], [4.037, 5.784, 5.358], [10.129, 0.573, 5.535], [1.482, 7.758, 9.502], [3.575, 5.255, 8.287], [0.416, 9.106, 6.959], [9.317, 3.292, 13.498], [7.108, 8.424, 6.538], [9.844, 5.972, 13.474], [5.492, 5.781, 6.172], [1.964, 9.177, 6.409], [7.42, 10.104, 9.79], [6.409, 9.777, 14.114], [1.657, 3.068, 8.175], [7.347, 8.009, 8.098], [1.498, 3.22, 11.322], [5.895, 8.172, 10.392], [6.373, 9.893, 6.379], [2.833, 6.506, 11.892], [2.988, 3.757, 11.732], [9.642, 8.703, 11.583], [0.985, 2.749, 5.16], [1.237, 5.369, 5.287], [9.43, 2.046, 9.852], [6.233, 7.219, 5.906], [6.572, 4.59, 5.846], [0.334, 4.105, 5.857], [8.887, 8.367, 12.956], [7.276, 7.154, 21.222], [2.334, 8.198, 23.019], [0.571, 3.265, 24.834], [4.083, 7.085, 23.306], [5.829, 5.678, 22.82], [0.608, 1.469, 21.101], [3.953, 1.815, 21.072], [7.587, 0.458, 24.771], [7.38, 3.333, 19.591], [4.079, 3.269, 24.833], [0.578, 0.456, 24.777], [4.077, 1.834, 23.308], [1.06, 2.93, 17.18], [0.583, 7.082, 23.313], [9.253, 0.392, 20.565], [7.575, 3.268, 24.83], [10.357, 0.653, 18.744], [6.833, 7.805, 17.054], [2.549, 1.139, 18.878], [4.068, 6.537, 17.278], [9.326, 4.418, 24.407], [7.45, 5.204, 18.586], [5.824, 5.815, 20.648], [2.322, 0.421, 22.823], [0.627, 2.587, 19.07], [9.429, 3.553, 19.342], [4.932, 8.345, 17.608], [2.325, 4.417, 24.408], [1.498, 10.009, 18.021], [5.827, 2.949, 23.012], [3.804, 2.878, 19.295], [4.076, 5.709, 24.774], [0.573, 1.831, 23.305], [4.089, 8.517, 24.834], [6.0, 8.908, 20.858], [0.775, 7.016, 21.22], [5.828, 4.419, 24.402], [7.583, 8.518, 24.832], [5.834, 8.201, 23.011], [2.366, 7.667, 20.236], [3.999, 0.137, 14.201], [9.326, 5.678, 22.827], [2.282, 3.381, 15.757], [7.761, 1.84, 14.862], [9.336, 9.67, 24.403], [9.337, 8.199, 23.019], [5.296, 4.067, 19.826], [3.834, 9.274, 21.016], [7.927, 1.802, 20.867], [0.588, 8.514, 24.84], [4.02, 6.688, 21.18], [7.633, 5.923, 16.724], [2.601, 0.328, 20.838], [7.578, 1.834, 23.302], [5.836, 9.667, 24.403], [2.12, 3.694, 19.776], [1.102, 6.886, 18.61], [5.83, 0.425, 22.82], [7.574, 5.71, 24.78], [7.583, 7.084, 23.307], [4.08, 0.458, 24.776], [2.324, 2.946, 23.022], [9.332, 0.424, 22.816], [2.319, 5.673, 22.824], [1.289, 9.428, 20.061], [7.457, 4.524, 21.094], [9.311, 7.824, 19.038], [5.853, 1.952, 18.483], [0.577, 5.706, 24.784], [2.334, 9.667, 24.408], [7.793, 9.634, 20.811], [9.325, 2.952, 23.014], [5.708, 10.346, 16.835], [4.322, 5.198, 16.592], [3.054, 8.735, 18.393], [4.97, 9.367, 14.158], [9.673, 6.359, 17.06], [6.263, 0.503, 18.142], [5.565, 10.062, 19.161], [0.127, 8.72, 17.102], [3.046, 0.82, 15.283], [3.713, 4.054, 17.474], [5.804, 5.043, 16.325], [2.421, 10.251, 16.168], [7.436, 6.162, 12.525], [10.309, 7.439, 17.953], [7.776, 0.384, 18.082], [4.634, 8.88, 12.653], [3.804, 1.871, 16.079], [7.991, 3.21, 14.359], [0.984, 1.699, 11.627], [2.016, 1.647, 14.517], [7.917, 9.533, 15.901], [3.507, 5.015, 15.307], [5.572, 7.534, 19.388], [1.064, 4.259, 14.482], [7.988, 7.186, 14.983], [9.386, 5.855, 20.402]]}, "structure_after_r2SCAN": {"cell_angstrom": [10.5, 10.5, 30.0], "elements": "Si O Si O O O O O O Si O O Si O O O Si O O O Si O O O Si O O O O O Si O Si Si Si Si Si Si O O O O O Si Si O O O Si O O Si O Si Si O O Si O Si O O O O Si O O O O O Si O O O O Hf O O O O Hf O O Hf O Hf Hf O O O O O Hf O Hf O Hf O Hf Hf Hf O Hf O Hf O Hf O Hf O O Hf O O Hf O Hf O O O O O O Hf Hf Hf Hf O O O O Hf O O O O O O O O O Hf O O O P O P O P O O P O O O O P O O O P O O Nd O O O O Nd", "tags": "11010110011110111000000011111010111100011100100100101001100110111001000112222112122212121111211211121212221122211211221112111221122222221111221211111111111111111111111111", "positions_angstrom": [[10.343, 4.698, 13.247], [8.059, 4.547, 15.306], [9.562, 9.841, 6.448], [0.649, 8.264, 11.803], [8.583, 8.67, 5.839], [0.372, 4.418, 11.705], [6.898, 2.158, 10.405], [3.155, 3.699, 8.003], [9.185, 4.072, 5.743], [3.649, 5.221, 11.384], [1.116, 10.574, 9.552], [9.667, 10.373, 11.196], [7.344, 8.517, 9.646], [2.905, 9.26, 7.735], [3.14, 8.962, 10.526], [7.751, 4.417, 10.624], [2.056, 9.31, 9.164], [1.441, 1.63, 7.438], [7.373, 2.01, 5.922], [2.531, 6.176, 7.453], [7.741, 3.559, 6.374], [5.068, 5.57, 7.732], [2.299, 7.861, 5.512], [6.284, 1.317, 8.194], [0.004, 1.039, 10.492], [1.423, 3.098, 9.717], [8.756, 8.039, 10.298], [5.214, 5.052, 11.636], [4.993, 0.234, 10.436], [8.574, 0.166, 7.464], [4.766, 9.236, 11.032], [7.752, 3.458, 8.029], [1.932, 7.679, 11.054], [8.035, 3.098, 9.673], [6.812, 4.854, 11.955], [6.347, 0.826, 9.738], [7.122, 0.737, 6.937], [2.515, 6.272, 5.835], [0.587, 4.054, 7.458], [4.413, 8.703, 15.128], [6.883, 3.783, 13.179], [3.486, 5.577, 9.815], [2.121, 0.061, 5.534], [1.067, 1.28, 5.869], [8.355, 7.058, 13.378], [4.037, 5.784, 5.358], [10.129, 0.573, 5.535], [1.434, 7.819, 9.481], [3.575, 5.255, 8.287], [0.416, 9.106, 6.959], [9.273, 3.47, 13.431], [7.108, 8.424, 6.538], [9.679, 6.158, 13.212], [5.492, 5.781, 6.172], [1.964, 9.177, 6.409], [7.401, 10.121, 9.768], [6.307, 10.02, 13.99], [1.657, 3.068, 8.175], [7.347, 8.009, 8.098], [1.427, 3.279, 11.328], [5.854, 8.219, 10.352], [6.373, 9.893, 6.379], [2.771, 6.577, 11.857], [2.903, 3.83, 11.745], [9.611, 8.797, 11.497], [0.985, 2.749, 5.16], [1.237, 5.369, 5.287], [9.428, 2.139, 9.797], [6.233, 7.219, 5.906], [6.572, 4.59, 5.846], [0.334, 4.105, 5.857], [8.751, 8.551, 12.807], [7.115, 7.43, 20.915], [2.154, 8.464, 22.709], [0.391, 3.53, 24.524], [3.903, 7.35, 22.996], [5.648, 5.944, 22.51], [0.436, 1.776, 20.774], [3.787, 2.078, 20.749], [7.407, 0.724, 24.461], [7.257, 3.639, 19.359], [3.899, 3.534, 24.522], [0.397, 0.722, 24.467], [3.897, 2.099, 22.997], [0.915, 3.259, 16.881], [0.403, 7.347, 23.002], [9.105, 0.636, 20.258], [7.395, 3.533, 24.52], [10.187, 0.998, 18.41], [6.716, 8.126, 16.855], [2.359, 1.436, 18.554], [3.966, 6.824, 17.078], [9.145, 4.683, 24.097], [7.276, 5.589, 18.417], [5.642, 6.101, 20.356], [2.141, 0.687, 22.512], [0.46, 2.921, 18.802], [9.306, 3.968, 19.097], [4.778, 8.677, 17.407], [2.145, 4.682, 24.097], [1.295, 10.326, 17.716], [5.647, 3.215, 22.702], [3.666, 3.141, 19.014], [3.895, 5.974, 24.463], [0.393, 2.097, 22.995], [3.909, 8.782, 24.524], [5.826, 9.221, 20.623], [0.596, 7.292, 20.884], [5.648, 4.684, 24.091], [7.402, 8.783, 24.522], [5.653, 8.467, 22.7], [2.188, 7.968, 19.956], [3.891, 0.394, 13.976], [9.146, 5.943, 22.516], [2.209, 3.706, 15.551], [7.764, 2.017, 14.831], [9.156, 9.935, 24.093], [9.156, 8.465, 22.708], [5.145, 4.352, 19.516], [3.61, 9.551, 20.708], [7.808, 2.075, 20.532], [0.408, 8.78, 24.529], [3.832, 6.962, 20.858], [7.482, 6.245, 16.563], [2.402, 0.618, 20.532], [7.398, 2.099, 22.991], [5.656, 9.932, 24.092], [2.0, 3.994, 19.45], [0.992, 7.301, 18.241], [5.65, 0.69, 22.51], [7.394, 5.976, 24.469], [7.403, 7.35, 22.996], [3.9, 0.724, 24.465], [2.144, 3.211, 22.712], [9.151, 0.69, 22.506], [2.139, 5.939, 22.514], [1.083, 9.74, 19.734], [7.278, 4.789, 20.86], [9.16, 8.12, 18.769], [5.774, 2.269, 18.173], [0.397, 5.972, 24.474], [2.154, 9.933, 24.097], [7.613, 9.929, 20.562], [9.145, 3.217, 22.704], [5.614, 10.645, 16.597], [4.211, 5.529, 16.324], [2.906, 9.119, 18.06], [4.868, 9.634, 14.063], [9.535, 6.631, 16.812], [6.138, 0.802, 17.911], [5.395, 10.421, 18.939], [-0.174, 9.056, 16.779], [2.882, 1.128, 14.998], [3.598, 4.348, 17.157], [5.693, 5.359, 16.055], [2.085, 10.592, 15.767], [7.272, 6.339, 12.386], [10.14, 7.757, 17.664], [7.649, 0.613, 17.88], [4.559, 8.999, 12.595], [3.639, 2.093, 15.893], [7.966, 3.393, 14.328], [0.909, 1.764, 11.632], [2.008, 2.052, 14.151], [7.829, 9.824, 15.817], [3.414, 5.378, 15.025], [5.396, 7.867, 19.141], [1.031, 4.626, 14.249], [7.845, 7.422, 14.81], [9.13, 6.198, 20.156]]}, "notes_on_the_results": {"known_limit": "Where our DFT code holds a lanthanide's 4f shell in the core, it uses pslibrary's PAW files with an added f projector. That projector was set by agreement with VASP, so a repeat in VASP isn't wholly independent. "}, "run_times": ["melt and quench of 2 cells with the learned potential PET-MAD, 64 runs (170 atoms): 2,519 to 5,143 s each on 4 vCPUs (AMD EPYC, Intel Xeon).", "r²SCAN relaxation in our DFT code, 127 runs (170 atoms): 147 to 1,183 s each on 16 vCPUs (AMD EPYC, Intel Xeon).", "HSE06 single point in our DFT code, 4 runs (170 atoms): 701 to 963 s each on 16 vCPUs (Intel Xeon).", "r²SCAN relaxation in our DFT code (170 atoms): 905 s on 16 vCPUs (Intel Xeon)."]}